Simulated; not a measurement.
{"formula": "TiNbCAs", "space_group": "P6_3mc", "property": "Bader charges", "method": {"name": "r²SCAN, with Bader's analysis of the density", "program": "our DFT code", "known_error": "In our tests on over 100 crystals, our DFT code's and VASP's mean charges of an element differed by 0.01 e in the median, and by about 0.3 e at most, in perchlorates, where our DFT code's match a calculation with all the electrons."}, "notes": ["A Bader charge is not an oxidation state: in a salt it's usually smaller, and in an alloy it also counts how the atoms share the space.", "Our own script averages the atoms' charges, and gives any maximum of the density on a bond between two like atoms of a non-metal or metalloid to those atoms.", "Electrons between the atoms, as in an electride, count as an atom's unless the density has a maximum there."], "structure": {"cell": {"a": 3.276, "c": 11.858}, "sites": [["Ti", "2b", "1/3", "2/3", 0], ["Nb", "2b", "1/3", "2/3", 0.3081], ["C", "2a", 0, 0, 0.4086], ["As", "2b", "1/3", "2/3", 0.6525]], "relaxed_in": "r²SCAN", "starting_structure": "a calculated one from the Open Quantum Materials Database"}, "values": {"mean_charges_e": {"Ti": 1.59, "Nb": 1.51, "C": -1.94, "As": -1.16}, "mean_basin_volumes_Å3": {"Ti": 9.0, "Nb": 12.5, "C": 12.9, "As": 20.6}}, "ground_state": {"method": "r²SCAN", "program": "our DFT code", "energy_above_hull_meV_per_atom": 0, "magnetic_order": "none"}, "run_times": {"this_property": ["Our DFT code, r²SCAN single point with Bader charges (8 atoms, 1,125 k-points): 26 s on 4 vCPUs (AMD EPYC)."]}}